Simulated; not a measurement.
{"formula": "MnAl2I2Cl6", "space_group": "C2/m", "property": "orbital make-up of the electronic states", "method": {"name": "r²SCAN+U+rVV10 (U = 1.7 eV on Mn), with Löwdin's projections of the states", "program": "our DFT code", "known_error": "In our tests on eleven compounds of Cr to Ni, VASP's U, which acts on other orbitals than our DFT code's, gave the d states 1 to 9 points more of the valence edge, in one made the lowest empty state another band's, and moved the d states' centre up by up to 0.4 eV and the anion's p down by up to 0.6 in the five where those were compared, while another choice of orbitals often changes a share by 10 to 60% of itself."}, "notes": ["Our DFT code projects the states on free atoms' orbitals, made orthogonal by Löwdin's method, and our own script averages over energy, so counts and shares are approximate.", "A shell's centre is the mean energy of the middle 80% of its filled states, over all its element's atoms, and its marks are the means around their 10% and 90% points. Its count includes its share of the bonds, so a formally empty shell has one too.", "Energies are from the valence-band top, and states are counted down to −12 eV, or −17 for Al 3p, I 5p and Cl 3p. A shell may have gaps between its marks, so its centre is a mean and needn't be a level. Weight in a distant band can pull a mark far out, and the centre too.", "The U lowers the filled states of the shell that it acts on and raises the empty ones, so these figures depend on its size.", "The shares of the highest filled and the lowest empty state are means over any states that are degenerate with them. Those within 0.3 eV can differ, since a flatter band nearby can outweigh that state.", "The rest of the states lies in shells that aren't named, such as most elements' outer s, or in no orbital, as between the atoms. Most metals' empty p shells aren't projected on, so their neighbours' counts and shares take in part of that weight.", "These states are calculated without spin–orbit coupling, which would split I 5p.", "The remaining notes are on the crystal's structure and ground state.", "In our tests on five chlorides and bromides, the gap in r²SCAN with a U was up to 1.5 eV too narrow.", "With spin–orbit coupling a gap in r²SCAN+U+rVV10 is usually too narrow, so it needn't be nearer the real one than the gap without.", "r²SCAN+U+rVV10 can choose the wrong magnetic order, or give one to a crystal that really has none."], "caution": "The crystal's structure or ground state is in some doubt; see the notes after the results.", "structure": {"cell": {"a": 12.309, "b": 8.647, "c": 6.562, "beta": 99.09}, "sites": [["Mn", "2a", 0, 0, 0], ["Al", "4i", 0.1889, 0, 0.6912], ["I", "4i", 0.2, 0, 0.3076], ["Cl", "4i", 0.3533, 0, 0.8386], ["Cl", "8j", 0.0919, 0.1914, 0.7845]], "relaxed_in": "r²SCAN+U+rVV10 (U = 1.7 eV on Mn)", "starting_structure": "a calculated one from the Open Quantum Materials Database"}, "values": {"filled_shells": {"Mn 3d": {"electrons_per_atom": 5.2, "centre_eV": -3.25, "lower_mark_eV": -4.4, "upper_mark_eV": -1.2}, "Al 3p": {"electrons_per_atom": 1.5, "centre_eV": null, "lower_mark_eV": null, "upper_mark_eV": -1.9}, "I 5p": {"electrons_per_atom": 5.3, "centre_eV": -1.13, "lower_mark_eV": -3.4, "upper_mark_eV": -0.3}, "Cl 3p": {"electrons_per_atom": 5.5, "centre_eV": -2.5, "lower_mark_eV": -4.4, "upper_mark_eV": -1.0}}, "shares_within_0.3_eV_of_the_valence_band_top_percent": {"I 5p": 63, "Cl 3p": 25, "Mn 3d": 11, "Al 3p": 1, "the rest": 1}, "shares_within_0.3_eV_of_the_conduction_band_bottom_percent": {"Mn 3d": 87, "Cl 3p": 2, "Al 3p": 1, "I 5p": 1, "the rest": 9}, "shares_of_the_highest_filled_state_percent": {"I 5p": 61, "Cl 3p": 23, "Mn 3d": 13, "Al 3p": 1, "the rest": 2}, "shares_of_the_lowest_empty_state_percent": {"Mn 3d": 82, "Cl 3p": 3, "Al 3p": 2, "I 5p": 1, "the rest": 12}}, "ground_state": {"method": "r²SCAN+U+rVV10", "program": "our DFT code", "energy_above_hull_meV_per_atom": 71, "magnetic_order": "antiferromagnetic"}, "notes_on_the_results": {"notes": ["Part of Al 3p lies far down, among the s bands, which pull its lower mark down to −15.1 eV, and can pull its centre too, which comes out at −7.28 eV, so neither is given as a value.", "The remaining notes are on the crystal's structure and ground state.", "The crystal's relaxation moved far from the starting structure."]}, "run_times": {"this_property": ["Our DFT code, r²SCAN+U+rVV10 single point with density of states (22 atoms, 4×4×4 k-mesh, 8×8×8 k-mesh for the density of states, spin-polarised): 7.8 min on 16 vCPUs (Intel Xeon)."]}}